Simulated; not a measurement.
{"formula": "C14H18Cu2N2O14", "space_group": "P-1", "property": "relaxed structure and formation energy", "method": {"name": "r²SCAN+rVV10", "program": "dft", "known_error": "On molecular and organic crystals with hydrogen in our tests, none with a Hubbard U, it put 14 formation energies 0.1 eV per atom below their measured enthalpies, and made volumes 5% too small, on average. Its competing phases and elements may have used one too. Put on one zero, their energies agreed within 0.13 meV per atom in nine of ten, but about one magnetic run in fifty ended in another state."}, "notes": ["The hull is built from a list of measured and predicted phases of these elements, in the same method. Most of those were relaxed by a learned potential and then loosely by DFT, which in a few left the potential's cell as it was.", "In our tests the cohesive energies of 22 transition metals missed by 0.4 eV per atom on average, and a compound carries its elements' errors in proportion.", "The formation energy leaves out zero-point energy, which matters with so much hydrogen.", "An organic compound can lie far above the hull and still keep, since its bonds change only over high barriers.", "The groups are judged by their atoms' distances, and leave out bonds to metals.", "A label such as H1 counts that element's sites, in the structure's order.", "The formation energy is relative to N₂ molecules, H₂ molecules, fcc Cu, graphite and O₂ molecules.", "Our list of phases has no other structure of this formula, so none was compared.", "r²SCAN binds monovalent Cu in oxides too weakly against divalent Cu and the metal, by about 0.1 eV for each Cu atom in our test against measurement. So it makes Cu₂O unstable against CuO and Cu, though the real one is stable.", "Without a U, the gap in r²SCAN+rVV10 of a compound with moments on an open d shell can be several times too narrow.", "r²SCAN+rVV10 can choose the wrong magnetic order, or give one to a crystal that really has none."], "structure": {"cell": {"a": 7.175, "b": 8.08, "c": 9.041, "alpha": 72.38, "beta": 78.34, "gamma": 66.54}, "sites": [["N", "2i", 0.0986, 0.0697, 0.0668], ["H", "2i", -0.005, 0.3162, 0.8967], ["H", "2i", 0.1833, 0.8143, 0.2277], ["H", "2i", 0.164, 0.4936, 0.4839], ["H", "2i", 0.173, -0.0031, 0.6091], ["H", "2i", 0.2398, 0.156, 0.4986], ["H", "2i", 0.2846, 0.3826, 0.9181], ["H", "2i", 0.4729, 0.2929, 0.0271], ["H", "2i", 0.4353, 0.0739, 0.6952], ["H", "2i", 0.4765, 0.146, 0.8247], ["Cu", "2i", 0.2159, 0.1738, 0.1781], ["C", "2i", 0.0032, 0.8248, 0.0577], ["C", "2i", 0.1021, 0.8958, 0.1253], ["C", "2i", 0.1468, 0.6521, 0.7054], ["C", "2i", 0.3113, 0.4967, 0.4916], ["C", "2i", 0.3329, 0.5757, 0.6008], ["C", "2i", 0.4497, 0.3382, 0.2726], ["C", "2i", 0.4766, 0.4206, 0.3906], ["O", "2i", 0.0311, 0.8202, 0.6582], ["O", "2i", 0.1024, 0.5458, 0.828], ["O", "2i", 0.2363, 0.0842, 0.6064], ["O", "2i", 0.2905, 0.2945, 0.3001], ["O", "2i", 0.381, 0.2631, 0.9779], ["O", "2i", 0.4227, 0.6798, 0.843], ["O", "2i", 0.4568, 0.9164, 0.2595]], "relaxed_in": "r²SCAN+rVV10", "before_relaxation": {"source": "a measured one from the Crystallography Open Database", "space_group": "P-1", "cell": {"a": 7.239, "b": 8.134, "c": 9.31, "alpha": 74.24, "beta": 79.23, "gamma": 65.45}, "sites": [["N", "2i", 0.0959, 0.073, 0.0657], ["H", "2i", 0.0053, 0.2935, 0.899], ["H", "2i", 0.1703, 0.8296, 0.2116], ["H", "2i", 0.1833, 0.4957, 0.4838], ["H", "2i", 0.1992, 0.034, 0.6092], ["H", "2i", 0.252, 0.1399, 0.5092], ["H", "2i", 0.3044, 0.3619, 0.9292], ["H", "2i", 0.4378, 0.3051, 0.017], ["H", "2i", 0.4656, 0.0725, 0.7096], ["H", "2i", 0.4837, 0.1255, 0.8256], ["Cu", "2i", 0.2123, 0.1845, 0.1772], ["C", "2i", 0.0018, 0.8299, 0.0569], ["C", "2i", 0.0969, 0.9033, 0.1231], ["C", "2i", 0.1437, 0.6648, 0.6951], ["C", "2i", 0.3122, 0.5008, 0.4887], ["C", "2i", 0.3329, 0.5777, 0.5981], ["C", "2i", 0.4491, 0.342, 0.2723], ["C", "2i", 0.477, 0.4224, 0.3908], ["O", "2i", 0.0357, 0.8309, 0.6496], ["O", "2i", 0.0909, 0.5672, 0.8104], ["O", "2i", 0.2467, 0.0906, 0.6044], ["O", "2i", 0.2967, 0.2939, 0.301], ["O", "2i", 0.3664, 0.2808, 0.9756], ["O", "2i", 0.432, 0.6706, 0.8412], ["O", "2i", 0.4576, 0.9344, 0.2363]]}}, "values": {"formation_energy_eV_per_atom": -0.656, "energy_above_hull_meV_per_atom": 152, "cohesive_energy_eV_per_atom": 4.81, "band_gap_eV": 1.47, "gap_is_direct": true, "least_direct_gap_eV": 1.47, "density_g_per_cm3": 2.06, "volume_Å3_per_atom": 9.12, "magnetic_order": "antiferromagnetic", "kind_of_order_is_decided_in_this_method": true, "net_moment_μB_per_formula_unit": 0.0, "covalent_groups_of_non_metals_per_formula_unit": {"C4H4N2": 1, "C10H2O8": 1, "H2O": 6}, "dimensions_of_bonding": 2, "is_polar": false, "nearest_neighbours_Å": {"H–O": 0.97, "H–C": 1.08, "C–O": 1.25, "N–C": 1.33, "C–C": 1.38, "Cu–O": 1.94}, "neighbours": {"N": "2 C at 1.33 and 1.34 Å (119° apart) and 1 Cu at 1.96 Å", "H1, H2 and H3": "1 C at 1.08 Å", "H4, H5 and H9": "1 O at 0.97 to 0.98 Å, facing 1 O at 1.78 to 1.97 Å (O–H···O 169 to 174°)", "H6, H7 and H8": "1 O at 0.98 to 1.00 Å, facing 1 O at 1.59 to 1.74 Å (O–H···O 161 to 173°)", "Cu": "5 O (4 at 1.94 to 2.14 and 1 at 2.49 Å) and 1 N at 1.96 Å [CuO₅N octahedron, uneven bonds, angles 57 to 106°]", "C1 and C2": "1 H at 1.08 Å, 1 N at 1.33 to 1.34 Å and 1 C at 1.38 Å (N–C–C 120 to 121°)", "C3 and C6": "2 O at 1.25 to 1.28 Å (123 to 126° apart) and 1 C at 1.49 to 1.50 Å", "C4": "1 H at 1.08 Å and 2 C at 1.39 Å (C–C–C 121°)", "C5 and C7": "3 C at 1.39 to 1.50 Å", "O1 and O4": "1 C at 1.27 to 1.28 Å and 1 Cu at 1.94 to 2.06 Å (C–O–Cu 100 to 126°)", "O2": "1 C at 1.25 Å and 1 Cu at 2.49 Å (C–O–Cu 80°)", "O3": "2 H at 0.97 Å (106° apart)", "O5 and O7": "2 H at 0.98 to 1.00 Å (107 to 109° apart) and 1 Cu at 2.06 to 2.14 Å", "O6": "1 C at 1.25 Å"}, "shortest_distances_of_other_pairs_Å": {"Cu–C": 2.6}, "lowest_mixture_of_other_formulas": [{"formula": "NH4HCO3", "space_group": "Pccn", "share_of_atoms": 0.4, "formation_energy_eV_per_atom": -0.965, "structure_is_from": "the Materials Project"}, {"formula": "H2O", "space_group": "R-3", "share_of_atoms": 0.24, "formation_energy_eV_per_atom": -1.067, "structure_is_from": "the Materials Project"}, {"formula": "C", "share_of_atoms": 0.2}, {"formula": "CO2", "space_group": "Pa-3", "share_of_atoms": 0.12, "formation_energy_eV_per_atom": -1.384, "structure_is_from": "the Materials Project"}, {"formula": "Cu", "share_of_atoms": 0.04}], "energy_above_that_mixture_meV_per_atom": 152}, "measured": ["The calculation began from the structure of COD 1549541 (Zeitschrift für anorganische und allgemeine Chemie, 2005, doi:10.1002/zaac.200500141)."], "notes_on_the_results": {"notes": ["DFT reaches this structure both by itself and after a learned potential has taken the relaxation's first steps. No distortion of lower symmetry was looked for, except any that an order of spins or orbitals brings, so the crystal may be unstable against one.", "The strongest bonds, judged by their lengths, form layers and separate H₂O groups, and the shortest contact between those is H–O at 1.59 Å. That joins two of one kind of part, and not parts of different kinds. Between atoms other than H it is O–O at 2.58 Å.", "The band gap is direct, at Γ."]}, "run_times": {"relaxation_and_ground_state": ["The learned potential PET-MAD, first guess at the structure, which DFT may not use (50 atoms): 43 s on 4 vCPUs (AMD EPYC).", "r²SCAN+rVV10 single point, 23 runs: from 9 s (50 atoms, 24 k-points, light settings) to 34 s (100 atoms, 12 k-points, spin-polarised, light settings) on 16 vCPUs, summing to 7.7 min.", "r²SCAN+rVV10 relaxation, 5 runs (50 atoms, spin-polarised): from 29 s (24 k-points, 2 steps) to 1.7 min (100 k-points, 3 steps) on 16 vCPUs, summing to 5.5 min.", "r²SCAN+rVV10 single point with band energies, 2 runs (50 atoms, 100 k-points, spin-polarised): 1.9 min (bands at 22 k-points) and 2.3 min (bands at 93 k-points) on 16 vCPUs (AMD EPYC).", "Together these used 4.7 vCPU-hours."]}}